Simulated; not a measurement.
{"formula": "TiAu2", "space_group": "I4/mmm", "property": "relaxed structure and ground state", "method": {"name": "BEEF-vdW", "program": "VASP 6.6.1", "in_general": "The crystal is relaxed with density functional theory in VASP, a plane-wave PAW code, using BEEF-vdW, a nonlocal van der Waals functional that was trained on molecules, solids and surfaces, with spin. DFT starts from a learned potential's guess (PET-MAD or PET-OMat) where that lies near the starting structure, and from the starting structure too where the guess goes far. A few collinear magnetic orders are tried wherever a moment survives, and the relaxation keeps the starting symmetry unless such an order lowers it. All this is at 0 K, for perfectly ordered crystals, without zero-point energy, spin–orbit coupling or a Hubbard U. VASP gives the energies, forces and stresses, and our own optimiser moves the atoms and the cell, with the stress corrected for the finite cutoff."}, "structure": {"cell": {"a": 3.479, "c": 8.724}, "sites": [["Ti", "2a", 0, 0, 0], ["Au", "4e", 0, 0, 0.3365]], "relaxed_in": "BEEF-vdW", "starting_structure": "a calculated one from the Materials Project", "before_relaxation": {"space_group": "I4/mmm", "cell": {"a": 3.437, "c": 8.579}, "sites": [["Ti", "2a", 0, 0, 0], ["Au", "4e", 0, 0, 0.3356]]}}, "values": {"volume_Å3_per_atom": 17.6, "density_g_per_cm3": 13.89, "formation_energy_eV_per_atom": -0.367, "band_gap_eV": 0.0, "magnetic_order": "antiferromagnetic", "net_spin_moment_μB_per_formula_unit": 0.0, "largest_atomic_spin_moment_μB": 0.61}, "notes_on_the_results": {"notes": ["Relaxed TiAu₂: space group I4/mmm, 3 atoms in the primitive cell, 17.60 Å³ per atom, 13.89 g/cm³", "Neighbours: Ti has 10 Au (8 at 2.84 and 2 at 2.94 Å) and 4 Ti at 3.48 Å. Au has 5 Ti (4 at 2.84 and 1 at 2.94 Å) and 5 Au (1 at 2.85 and 4 at 2.89 Å).", "Formation energy: −0.367 eV per atom, from hcp Ti (space group P6_3/mmc) and fcc Au (space group Fm-3m).", "Magnetism: antiferromagnetic, with no net moment. Spins are parallel out to 4.92 Å, and opposed in all of the Ti–Ti pairs at 5.01 Å and in none at 6.96 Å. The spins form alternating (001) layers, 4.4 Å apart. The moments within atomic spheres, whose radii are about 0.4 of each atom's shortest bond and so grow with it, are Ti ±0.61 μB.", "This is the lowest state found from six collinear starts. On the structure relaxed from parallel spins, rougher runs with fewer k-points give the states these energies in meV per Ti, by the share of Ti–Ti pairs that are opposed: this order (none at 3.48 Å and all at 5.01 Å), −18.4; parallel (0.4 μB on Ti), 0; half at 3.48 Å and half at 5.01 Å (0.5 μB on Ti), +11.0; half at 3.48 Å and 1/4 at 5.01 Å (0.5 μB on Ti), +12.6. With the full k-points, and relaxed only where that promised a gain, this state lies 14.2 meV per Ti below parallel spins. This order promised next to none, so its structure is the one to which the parallel start relaxed. The list leaves out the state without moments, which lies at +26.", "Band gap (BEEF-vdW): none, so it is a metal. The density of states at the Fermi level, averaged over about 0.1 eV, is 0.50 per eV per atom."]}, "run_times": {"this_calculation": ["VASP, BEEF-vdW single point, 9 runs: from 28 s (3 atoms, 512 k-points, light settings) to 6.0 min (12 atoms, 128 k-points, spin-polarised, light settings) on 16 vCPUs, summing to 19 min.", "The learned potential PET-OMat, finite-difference Hessian to precondition DFT's relaxation, 3 runs (3 atoms): 10 to 12 s each on 4 vCPUs (AMD EPYC), summing to 33 s.", "VASP, BEEF-vdW relaxation, 3 runs (3 atoms, spin-polarised, 3 steps): from 1.7 min (400 k-points) to 5.5 min (2,025 k-points) on 16 vCPUs, summing to 11 min.", "VASP, BEEF-vdW single point with band energies (6 atoms, 1,024 k-points, bands at 121 k-points, spin-polarised): 7.4 min on 16 vCPUs (AMD EPYC).", "Together these used 10 vCPU-hours."]}}